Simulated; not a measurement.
{"reaction": "Sn(NH2)2(NMe2)2 → Sn(NH2)2(NMe2) + NMe2", "what": "Loss of NMe2 from diamidobis(dimethylamido)tin as a radical, in the gas", "ligands": {"NH2": "amido", "NMe2": "dimethylamido"}, "about": "Each species is calculated as one uncharged molecule in vacuum, in its lowest form found, whatever its form in a real solid, liquid or vapour. Molecules are chosen to fill series, and some have never been made.", "series": ["Loss of NMe2 from M(NH2)2(NMe2)2 as a radical, in the gas", "Loss of X from Sn(NH2)2X2 as a radical, in the gas", "Loss of NMe2 from Sn(NMe2)2Z2 as a radical, in the gas", "Loss of NMe2 from Sn(NMe2)ₙ(NH2)₄₋ₙ as a radical, in the gas"], "method": {"program": "The DFT code, in Gaussian basis sets, with all electrons and scalar relativity (X2C).", "structures": "Shapes, conformers and spins were searched with the learned potential OrbMol-v2. The lowest few of each spin were then relaxed in PBE0-D3(BJ), which also gave the harmonic vibrations. That used x2c-TZVPPall on C and H, and the energies' basis on other atoms.", "energies": "Single points on those structures, each with a search for lower electronic states, in x2c-TZVPPall (quadruple zeta from K on) with added diffuse functions, and with no counterpoise correction. Open shells are unrestricted, and so is a singlet where that lowers it. Each species has the spin that is lowest in ωB97M-V, which is the main method. ωB97M(2) is a double hybrid.", "CCSD(T)": "On restricted Hartree–Fock orbitals, in x2c-TZVPPall, plus MP2's change on going to x2c-QZVPPall with added diffuse functions. Hf to Hg instead have cc-pwCVTZ-PP and cc-pwCVQZ-PP, with core potentials. The valence is correlated, with any shells just under it, and the rest is frozen. It isn't extrapolated to a complete basis.", "thermal_terms": "An ideal gas at 1 bar, of rigid rotors with PBE0-D3(BJ)'s unscaled harmonic vibrations. The entropy of modes under about 100 cm⁻¹ is damped by Grimme's formula. Only one conformer counts, so entropies and free energies of floppy molecules are rough. All the methods share these terms, and the spin–orbit shift.", "charges_and_bond_orders": "Intrinsic charges and spin populations come from the DFT code's own form of intrinsic atomic orbitals, and bond orders are Wiberg–Mayer indices in similar orbitals.", "spin_orbit_coupling": "Its shift is that of self-consistent two-component PBE0, in a triple-zeta basis with spin–orbit core potentials on heavy atoms. A light degenerate radical has its first-order lowering instead, and a free F, Cl or Br atom has its hydride's shift plus that lowering (an atom's from the DFT code's built-in PBE atom)."}, "check_against_measurements": "This reaction counts as unchecked, as the check had too few cases like it. On 36 measured main-group bond enthalpies (nearly all to H, halogens or alkyls, and none of them to Ga or In), ωB97M-V is off by a mean of 10 kJ/mol (3.1%), and passes the marks that were set beforehand.", "check_of_the_search": "Of 139 random reactions that were searched again, with 2.5 times the effort and other random starts, 0 of 263 species and 2 of 32 saddles came out over 4 kJ/mol lower. The largest fall in a barrier was 41 kJ/mol (13%). The reaction enthalpies moved by a mean of 0.1 kJ/mol (0.04%). That leaves out 1 whose repeat hadn't ended.", "products_less_reactants": {"enthalpy_at_298_K_kJ_per_mol": {"ωB97M-V": 242.1, "PBE0-D3(BJ)": 219.8, "r²SCAN-D4": 194.7, "ωB97M(2)": 251.2, "CCSD(T)": 251.1}, "agreement": "The 5 values agree on its sign. They span 56 kJ/mol, or 23% of ωB97M-V's.", "its_parts_kJ_per_mol": {"ωB97M-V electronic energy": 255.1, "spin–orbit shift": -0.2, "PBE0-D3(BJ) zero-point energy": -14.4, "heating to 298 K": 1.6}, "PBE0-D3(BJ)_entropy_at_298_K_J_per_mol_K": 198, "ωB97M-V_Gibbs_energy_at_1_bar_kJ_per_mol": {"298 K": 183, "500 K": 142, "700 K": 101}, "D3(BJ)_dispersion's_part_of_PBE0's_value_kJ_per_mol": 15.8}, "the_broken_bond_in_PBE0-D3(BJ)": {"ligand": "NMe2", "distances_Å": {"Sn–N": 2.018}, "bond_order": 0.78, "relaxed_force_constant_N_per_m": 266, "ligand's_intrinsic_charge_e": -0.38, "ligand's_Bader_charge_e": -0.55, "electronic_energy_to_part_the_unrelaxed_fragments_kJ_per_mol": 265, "their_relaxation_afterwards_kJ_per_mol": {"the rest": -33, "the ligand": -2}}, "ceilings_on_the_rate": {"method": "A rough ceiling, as no path was searched: the equilibrium constant, times the rate at which the two products would rejoin if every collision of hard spheres 5 Å across did so, and at most kT/h. A barrier to rejoining, a change of spin or the need to line up makes the real rate lower, perhaps by powers of ten. It's the forward rate alone, in the high-pressure limit, so a small molecule at a reactor's pressure can be far slower, and a surface far faster. The rates aren't checked against measurements, and an error of 10 kJ/mol changes one 8-fold at 300 °C. The methods share their entropies, whose error can be tenfold too, and isn't in the spread.", "200 °C": {"log10_of_the_rate_per_s": {"ωB97M-V": -6.5, "PBE0-D3(BJ)": -4.0, "r²SCAN-D4": -1.2, "ωB97M(2)": -7.5, "CCSD(T)": -7.5}, "spread_across_methods_in_powers_of_ten": 6.2, "in_ωB97M-V": {"set_by": "the products' parting", "ΔH_kJ_per_mol": 241, "log10_of_the_prefactor_of_exp(−ΔH/RT)_per_s": 20.1}}, "300 °C": {"log10_of_the_rate_per_s": {"ωB97M-V": -1.8, "PBE0-D3(BJ)": 0.2, "r²SCAN-D4": 2.5, "ωB97M(2)": -2.6, "CCSD(T)": -2.6}, "spread_across_methods_in_powers_of_ten": 5.1, "in_ωB97M-V": {"set_by": "the products' parting", "ΔH_kJ_per_mol": 240, "log10_of_the_prefactor_of_exp(−ΔH/RT)_per_s": 20.0}}, "400 °C": {"log10_of_the_rate_per_s": {"ωB97M-V": 1.5, "PBE0-D3(BJ)": 3.2, "r²SCAN-D4": 5.1, "ωB97M(2)": 0.8, "CCSD(T)": 0.8}, "spread_across_methods_in_powers_of_ten": 4.4, "in_ωB97M-V": {"set_by": "the products' parting", "ΔH_kJ_per_mol": 239, "log10_of_the_prefactor_of_exp(−ΔH/RT)_per_s": 20.0}}}, "species": [{"species": "Sn(NH2)2(NMe2)2", "name": "diamidobis(dimethylamido)tin", "formula": "C4H16N4Sn", "spin": "singlet", "starts_relaxed": {"by the learned potential": 36, "by DFT, until clearly higher": 3}, "in_PBE0-D3(BJ)": {"bonds_to_the_centre": [{"ligand": "NH2", "count": 2, "distances_Å": {"Sn–N": 2.028}, "bond_order": 0.82, "relaxed_force_constant_N_per_m": 258, "ligand's_intrinsic_charge_e": -0.38}, {"ligand": "NMe2", "count": 2, "distances_Å": {"Sn–N": 2.018}, "bond_order": 0.78, "relaxed_force_constant_N_per_m": 266, "ligand's_intrinsic_charge_e": -0.38}], "angles_degrees": {"N–Sn–N": [103, 104, 123]}, "centre's_charge_e": {"intrinsic": 1.51, "Bader": 2.17}, "dipole_moment_D": 0.17, "highest_filled_level_eV": -5.91, "orbital_gap_eV": 5.27, "zero_point_energy_kJ_per_mol": 562.2, "entropy_at_298_K_J_per_mol_K": 507, "strongest_harmonic_infrared_bands_[cm⁻¹,km/mol]": [[543, 330], [992, 185], [1234, 133], [2952, 475], [3008, 240]], "atoms_Å": "Sn 0.000 0.000 0.000; N -0.269 1.625 -1.182; H -0.165 1.432 -2.169; H -1.171 2.064 -1.050; N -0.542 0.679 1.832; H -0.100 1.556 2.071; H -0.355 0.027 2.582; C 2.390 -1.801 0.169; N 1.879 -0.595 -0.433; C 2.903 0.396 -0.657; H 1.584 -2.517 0.345; H 3.122 -2.280 -0.495; H 2.898 -1.621 1.131; H 2.475 1.306 -1.079; H 3.443 0.671 0.264; H 3.651 0.018 -1.367; C -2.431 -1.740 0.274; N -1.073 -1.696 -0.210; C -0.868 -2.517 -1.377; H -2.557 -1.080 1.134; H -3.169 -1.445 -0.489; H -2.689 -2.758 0.594; H -1.532 -2.248 -2.215; H -1.061 -3.572 -1.140; H 0.163 -2.440 -1.728"}}, {"species": "Sn(NH2)2(NMe2)", "name": "diamido(dimethylamido)tin", "formula": "C2H10N3Sn", "spin": "doublet", "⟨S²⟩_in_ωB97M-V": 0.761, "starts_relaxed": {"by the learned potential": 32, "by DFT, until clearly higher": 2}, "in_PBE0-D3(BJ)": {"bonds_to_the_centre": [{"ligand": "NH2", "count": 2, "distances_Å": {"Sn–N": 2.059}, "bond_order": 0.87, "relaxed_force_constant_N_per_m": 220, "ligand's_intrinsic_charge_e": -0.36}, {"ligand": "NMe2", "count": 1, "distances_Å": {"Sn–N": 2.065}, "bond_order": 0.88, "relaxed_force_constant_N_per_m": 195, "ligand's_intrinsic_charge_e": -0.26}], "angles_degrees": {"N–Sn–N": [101]}, "centre's_charge_e": {"intrinsic": 0.97, "Bader": 1.45}, "centre's_intrinsic_spin_population": 0.43, "dipole_moment_D": 1.54, "highest_filled_level_eV": -5.46, "orbital_gap_eV": 2.5, "zero_point_energy_kJ_per_mol": 345.1, "entropy_at_298_K_J_per_mol_K": 425, "strongest_harmonic_infrared_bands_[cm⁻¹,km/mol]": [[524, 184], [616, 140], [1552, 52], [2969, 286], [3017, 75]], "atoms_Å": "Sn 0.000 0.000 0.000; N -1.001 1.224 -1.318; H -1.516 0.722 -2.031; H -0.377 1.865 -1.796; N -0.950 0.443 1.767; H -1.085 -0.345 2.387; H -1.862 0.851 1.589; C 2.733 1.052 -0.840; N 1.766 1.046 0.227; C 2.374 1.124 1.530; H 3.470 0.239 -0.763; H 3.293 1.996 -0.829; H 2.240 0.969 -1.811; H 1.605 1.132 2.303; H 2.950 2.055 1.613; H 3.072 0.297 1.732"}}, {"species": "NMe2", "name": "dimethylaminyl radical", "formula": "C2H6N", "smiles": "C[N]C", "spin": "doublet", "⟨S²⟩_in_ωB97M-V": 0.754}], "run_times": ["search over shapes, conformers and spins, with the learned potential OrbMol-v2, 3 runs (9 to 25 atoms): 11 to 288 s each on 4 vCPUs (AMD EPYC).", "PBE0-D3(BJ) relaxations and vibrations, in the DFT code, 2 runs (16 to 25 atoms): 301 to 529 s each on 8 vCPUs (AMD EPYC).", "single points in four functionals, with PBE0's charges and bond orders, in the DFT code, 2 runs (16 to 25 atoms): 58 to 204 s each on 8 vCPUs (AMD EPYC).", "PBE0-D3(BJ) relaxations and vibrations, in the DFT code (9 atoms): 16 s on 4 vCPUs (AMD EPYC).", "single points in four functionals, with PBE0's charges and bond orders, in the DFT code (9 atoms): 31 s on 4 vCPUs (AMD EPYC).", "PBE0 single points without and with spin–orbit coupling, in the DFT code (25 atoms): 27 s on 8 vCPUs (AMD EPYC).", "CCSD(T) in a triple-zeta basis, and MP2 in a quadruple-zeta one, in the DFT code (25 atoms): 30 s on one H100.", "PBE0 single points without and with spin–orbit coupling, in the DFT code, 2 runs (9 to 16 atoms): 23 to 130 s each on 4 vCPUs (AMD EPYC).", "CCSD(T) in a triple-zeta basis, and MP2 in a quadruple-zeta one, in the DFT code (16 atoms): 887 s on 16 vCPUs (AMD EPYC).", "CCSD(T) in a triple-zeta basis, and MP2 in a quadruple-zeta one, in the DFT code (9 atoms): 28 s on 8 vCPUs (AMD EPYC).", "PBE0-D3(BJ) single points of the two unrelaxed fragments, in the DFT code (16 atoms): 11 s on 8 vCPUs (AMD EPYC)."]}